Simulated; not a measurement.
{"formula": "NaP", "space_group": "P2_12_12_1", "property": "point defect", "of": {"defect": "Si on P's site", "site": ["P", "4a", 0.1543, 0.1798, 0.1166]}, "method": {"name": "r²SCAN supercell at one k-point, searched from several starting structures in PBEsol, corrected for its size, and set against HSE06's band edges", "program": "VASP 6.6.1, with our DFT code for the band edges and the permittivity, and pydefect 0.10.1 for the correction", "known_error": "Twenty-four acceptors' levels were 0.26 eV from measured ones on average, and mostly too deep; formation energies were 0.5 eV off for Schottky and Frenkel pairs, nearly all in halides, and a like calculation of neutral oxygen vacancies was 0.8 eV off."}, "notes": ["The remaining notes are on the crystal's structure and ground state.", "The gap in r²SCAN is typically 20 to 30% too narrow, by our tests."], "caution": "Some of these results are doubtful; see the notes after them.", "values": {"host_band_gap_eV": 1.55, "stable_charges": [1, 0, -1], "transition_levels": [{"charges": "+1/0", "above_valence_band_eV": 0.16, "below_conduction_band_eV": 1.39}, {"charges": "0/-1", "above_valence_band_eV": 0.67, "below_conduction_band_eV": 0.88}], "formation_energy_with_fermi_level_at_valence_band_top_eV": {"+1": 1.41, "0": 1.57, "-1": 2.24}, "formation_energy_with_fermi_level_in_mid_gap_eV": 1.47, "growth_for_these_energies": {"favours_the_defect": "most", "chemical_potentials_from_elements_at_0_K_eV": {"Si": -0.58, "P": -0.38}, "in_equilibrium_with": ["solid Na₅SiP₃ from the Materials Project", "solid Na₂SiP₂ (structure by analogy)"]}, "unpaired_electrons": {"+1": 0, "0": 1, "-1": 0}, "capture_of_a_carrier": {"charge_before": 0, "captures": "electron", "zero_phonon_line_eV": 0.88, "relaxation_energy_eV": 0.23, "mean_phonon_energy_meV": 26, "huang_rhys_factor": 8.7, "classical_barrier_to_nonradiative_capture_eV": 0.47, "emission_peak_if_radiative_eV": 0.65, "emission_width_at_300_K_eV": 0.26}}, "structure": {"cell": {"a": 5.605, "b": 6.02, "c": 10.084}, "sites": [["Na", "4a", 0.1149, 0.1125, 0.4185], ["Na", "4a", 0.1557, 0.3349, 0.7843], ["P", "4a", 0.1121, 0.5566, 0.5338], ["P", "4a", 0.1543, 0.1798, 0.1166]], "relaxed_in": "r²SCAN", "starting_structure": "a measured one from the Crystallography Open Database"}, "ground_state": {"method": "r²SCAN", "program": "our DFT code", "energy_above_hull_meV_per_atom": 0, "magnetic_order": "none"}, "notes_on_the_results": {"notes": ["Charges from +1 to −1 were calculated, in a supercell of 64 atoms whose images lie 11.7 Å apart. There, at one mean-value k-point, away from Γ, VASP relaxed ten defect structures with PBEsol, and then, with r²SCAN, the best at each charge that the defect held. A relaxation stops, often at its first step in the second functional, once it is predicted to gain under 4 meV more in the first or 8 meV in the second, and that gain is counted. One that runs out of steps may have up to 50 meV left. The size correction (after Kumagai and Oba) uses a static permittivity of 10.4 to 14.3 by axis. Of two sites it is on the one that is lowest at a charge of −1, by 0.10 eV in PBEsol. Its other charges were started only there, and on another site its levels may differ.", "Aligned by the mean electrostatic potential, HSE06's valence-band top lies 0.28 eV below r²SCAN's, and its conduction-band bottom 0.07 eV above r²SCAN's, whose gap is 1.20 eV with the supercell's settings. Unless it is said below, a deep level stays put while those edges move, so its depth changes by that edge's shift.", "At a charge of −1, it has 2 P at 2.31 Å, where P had 2 P at 2.22 to 2.25 Å. At a charge of 0, with one unpaired electron and 47% of the atoms' spin on one Si, it has 2 P at 2.29 Å, where P had 2 P at 2.22 to 2.25 Å. At a charge of +1, it has 3 P at 2.24 to 2.55 Å, where P had 2 P at 2.22 to 2.25 Å, and lies 0.9 Å off the site.", "At a charge of 0 the defect can capture an electron from the conduction-band bottom, which frees 0.88 eV. The atoms then move, by 1.6 amu^½ Å in mass-weighted distance, and give 0.23 eV to phonons, so the emission peaks at 0.65 eV. Of that relaxation, 0.10 eV is the correction for the cell's size, mostly for the ions' polarisation beyond it. The motion and its forces are only those within the cell. By the forces that set off that motion, the phonons' mean energy is 26 meV, and so the Huang–Rhys factor is 8.7. That makes the band 0.18 eV wide at half its height in the cold, and 0.26 eV at 300 K. The two states' parabolas cross 0.47 eV up, which is the classical barrier to capture without light. Any error in HSE06's gap passes into these energies. Stiff modes rule the phonons' mean energy, so the Huang–Rhys factor is a lower bound. In our tests in GaN, this method's emission peaks were 0.15 to 0.9 eV too low.", "The level (+1/0) lies inside r²SCAN's own valence band, and would leave the gap if it moved with that edge to HSE06's. Only the nearest neighbours are listed, so longer bonds may be left out.", "Another form of this crystal is 4 meV per atom lower, so this one may be unstable to a distortion that this supercell can't hold."]}, "run_times": {"this_property": ["Our DFT code, r²SCAN single point (16 atoms, 36 k-points): 12 s on 4 vCPUs (AMD EPYC).", "Our DFT code, HSE06 single point (16 atoms, 75 k-points): 2.2 min on 16 vCPUs (AMD EPYC).", "Our DFT code, r²SCAN single point with band energies (16 atoms, 75 k-points, bands at 4 k-points): 16 s on 4 vCPUs (AMD EPYC).", "Our DFT code, r²SCAN DFPT Γ-point phonons, permittivity and Born charges with their ground state (16 atoms, 64 k-points, further k-points of its own for the field's response): 80 s on 16 vCPUs (AMD EPYC).", "pydefect, finite-size charge corrections, 18 runs: 2 to 5 s each on 4 vCPUs (AMD EPYC), summing to 53 s.", "Its runs, timed or not, include those on the perfect crystal, and any on an element, but not those behind its hull of competing phases."]}}